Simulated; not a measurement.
{"formula": "La2MgNiO6", "space_group": "R-3", "property": "point defect", "of": {"defect": "Mg vacancy"}, "method": {"name": "HSE06 supercell at one k-point, with the atoms held where r²SCAN left them after a search in PBEsol, and corrected for its size", "program": "VASP 6.6.1, with our DFT code for the band gap and the permittivities, and pydefect 0.10.1 for the correction"}, "notes": ["Charges from +2 to −2 were calculated, in a supercell of 80 atoms whose images lie 10.8 Å apart. There, at one mean-value k-point, away from Γ, VASP relaxed 29 defect structures with PBEsol, and then, with r²SCAN, the best at each charge that the defect held. A relaxation stops, often at its first step in the second functional, once it is predicted to gain under 4 meV more in the first or 8 meV in the second, and that gain is counted. One that runs out of steps may have up to 50 meV left. The size correction (after Kumagai and Oba) uses a static permittivity of 22 to 27 by axis.", "At a charge of 0 or above, the vacancy's holes can bond the anions around it in many ways. So further starting structures brought those anions together, or moved one towards the empty site. The most promising new structures, if any, were also relaxed in r²SCAN, and count where it finds them clearly lower. A still lower one isn't ruled out.", "Only the nearest neighbours are listed, so longer bonds may be left out. The host's Ni may turn high-spin beside a defect, which wasn't sought, so lower states may have been missed.", "In such a compound of Ni, HSE06's gap may be too wide as well as too narrow, and the levels' depths err with it.", "The remaining notes are on the crystal's structure and ground state.", "The gap in r²SCAN is typically 20 to 30% too narrow, by our tests."], "caution": "Some of these results are doubtful; see the notes after them.", "structure": {"cell": {"a": 5.474, "c": 13.174}, "sites": [["La", "6c", 0, 0, 0.2508], ["Mg", "3a", 0, 0, 0], ["Ni", "3b", 0, 0, 0.5], ["O", "18f", 0.0152, 0.4572, 0.2475]], "relaxed_in": "r²SCAN", "starting_structure": "a calculated one from the Materials Project"}, "values": {"host_band_gap_eV": 2.67, "stable_charges": null, "transition_levels": [{"charges": "+2/-2", "above_valence_band_eV": null, "below_conduction_band_eV": null}]}, "ground_state": {"method": "r²SCAN", "program": "our DFT code", "energy_above_hull_meV_per_atom": 0, "magnetic_order": "none"}, "notes_on_the_results": {"notes": ["VASP then ran HSE06 on four of the defect's structures and on the perfect cell, with the atoms held. Those are the states that were stable in r²SCAN or might become so, and the hybrid hasn't tested any other charge. The valence-band top is the perfect cell's highest level, moved by r²SCAN's step from its k-point to the true top, and the gap of 2.7 eV is HSE06's by our DFT code.", "As the Fermi level rises through the gap, the defect's charge seems to go from +2 to −2. (+2/−2) isn't settled: at a charge of −1, the search for a trapped hole found only one that has at most a quarter of its orbital on any one atom, and whose depth this method can't give. Such a carrier can still be a small polaron that one atom shares with its neighbours. By r²SCAN or r²SCAN+rVV10, with the self-interaction taken out, most that we examined had over two thirds of their orbital on seven atoms. Whatever that state's energy, the charges 0 and −2 cross 0.62 eV above the valence-band top and 2.06 eV below the conduction-band bottom. The charge of +2 may not be stable at all, since the state at a charge of −1 may lie lower.", "Counting from the valence-band top, the study from r²SCAN's energies, in the same gap, has (+2/−2) unsettled at 0.62 eV. Not all of that study's levels are settled.", "At a charge of −2, its 6 nearest O (at first 2.02 Å away) move about 0.05 Å outwards. At a charge of +2, one O atom nearby moves 1.7 Å, and then has 2 O at 1.44 to 1.48 Å.", "At a charge of +1, HSE06 leaves a force of 1.8 eV/Å, net of any in the perfect cell, on an atom of a localised state that misses being stable by 0.37 eV, so that state might gain up to some tenths of an eV by relaxing.", "These further numbers aren't settled. By HSE06's own states, at +2, +1, 0 and −2, (+2/−2) lies 0.69 eV above the valence-band top."], "on_the_method": {"known_error": "This sort of defect wasn't checked systematically, but donors' levels deeper than 0.1 eV were 0.3 eV from measured ones on average, and anion vacancies' 0.5 eV."}}, "run_times": {"this_property": ["Our DFT code, r²SCAN single point (10 atoms, 98 k-points): 15 s on 4 vCPUs (Intel Xeon).", "Our DFT code, HSE06 single point with band energies (10 atoms, 98 k-points, bands at 1 k-point): 42 s on 16 vCPUs (Intel Xeon).", "Our DFT code, r²SCAN single point with band energies (10 atoms, 162 k-points, bands at 4 k-points): 8 s on 4 vCPUs (Intel Xeon).", "Our DFT code, r²SCAN DFPT Γ-point phonons, permittivity and Born charges with their ground state (10 atoms, 5×5×5 k-mesh, further k-points of its own for the field's response): 14 s on 16 vCPUs (AMD EPYC).", "pydefect, finite-size charge corrections, 35 runs: 1 to 6 s each on 4 vCPUs, summing to 91 s.", "Its runs, timed or not, include those on the perfect crystal, and the semilocal search for the defect's structures."]}}